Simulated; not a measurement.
{"formula": "Cs2SnI2Br4", "space_group": "I4/mmm", "property": "band gap", "method": {"name": "HSE06, without phonons or spin–orbit coupling, but for the values that name the coupling", "program": "dft", "known_error": "In our tests on 31 oxides and halides of Zn, Cd, Ga, In, Ge, Sn or Sb, HSE06's gap was nearly always narrower than the measured one, by 0.55 eV on average."}, "notes": ["The change that spin–orbit coupling makes to the gap is from HSE06 made self-consistent with it."], "structure": {"cell": {"a": 7.928, "c": 10.844}, "sites": [["Cs", "4d", 0, 0.5, 0.25], ["Sn", "2a", 0, 0, 0], ["I", "4e", 0, 0, 0.2616], ["Br", "8h", 0.2355, 0.2355, 0]], "relaxed_in": "r²SCAN+rVV10", "starting_structure": "a calculated one, made by putting other elements into a structure from the Materials Project or the Crystallography Open Database and relaxing it with the learned potential PET-OMat"}, "values": {"band_gap_eV": 1.55, "gap_type": "direct", "valence_top_at": "Γ", "conduction_bottom_at": "Γ", "least_direct_gap_eV": 1.55, "band_gap_with_spin_orbit_eV": 1.35, "least_direct_gap_with_spin_orbit_eV": 1.35}, "measured": ["Measured on Cs2SnI2Br4 (alloy, Fm-3m): band gap 1.63 eV (film, from diffuse reflectance spectra).", "Measured on Cs2SnI2Br4 (alloy, Fm-3m): optical gap 1.63 eV (film, UV-vis-NIR absorption edge)."], "ground_state": {"method": "r²SCAN+rVV10", "program": "dft", "energy_above_hull_meV_per_atom": 8, "band_gap_eV": 0.95, "band_gap_with_spin_orbit_eV": 0.78, "magnetic_order": "none"}, "notes_on_the_results": {"notes": ["The remaining notes are on the crystal's structure and ground state.", "The crystal's relaxation began in space group Immm with 9 atoms in the primitive cell, and ended within 0.03 Å of the higher symmetry of space group I4/mmm."]}, "run_times": {"this_property": ["HSE06 single point with band energies (9 atoms, 48 k-points, bands at 3 k-points): 32 s on 16 vCPUs (Intel Xeon).", "HSE06 single point (9 atoms, 16 k-points): 9 s on 16 vCPUs (Intel Xeon).", "HSE06+SOC single point (9 atoms, 16 k-points): 27 s on 16 vCPUs (AMD EPYC).", "Together these used 18 vCPU-minutes."]}}